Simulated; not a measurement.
{"formula": "LaMg2Cu2Sn2", "space_group": "R-3m", "property": "plasma frequency and Fermi velocity", "method": {"name": "r²SCAN", "program": "The DFT code and BoltzTraP2 26.3.1", "known_error": "In our tests on 28 metals, its plasma frequencies missed the measured ones by 13% in the median and were mostly too high, most of all in the magnets Fe and FeSn, at 1.7 and 2.6 times the measured."}, "notes": ["BoltzTraP2 interpolated the bands from 144 irreducible k-points. The sums over the Fermi surface are at 300 K, without spin–orbit coupling. The plasma frequency is Drude's, unscreened. All electrons are taken to have one mean free path λ, which isn't calculated. Correlations that make electrons heavier are left out."], "values": {"plasma_frequency_eV": 3.67, "rms_fermi_velocity_1e5_m_per_s": 6.99, "resistivity_times_mean_free_path_1e-16_ohm_m2": 26.0, "lowest_plasma_frequency_eV": 3.23, "highest_plasma_frequency_eV": 3.87, "resistivity_times_mean_free_path_along_best_axis_1e-16_ohm_m2": 23.5, "resistivity_times_mean_free_path_along_worst_axis_1e-16_ohm_m2": 32.9}, "structure": {"cell": {"a": 4.526, "c": 26.024}, "sites": [["La", "3a", 0, 0, 0], ["Mg", "6c", 0, 0, 0.1349], ["Cu", "6c", 0, 0, 0.4174], ["Sn", "6c", 0, 0, 0.252]], "relaxed_in": "r²SCAN", "starting_structure": "a calculated one from the Alexandria database"}, "ground_state": {"method": "r²SCAN", "program": "dft", "energy_above_hull_meV_per_atom": 46, "magnetic_order": "none"}, "notes_on_the_results": {"notes": ["The plasma frequency is 3.87 eV in the ab plane and 3.23 along c, with a root mean square of 3.67. On their own k-mesh, these sums have 0.23 states per eV and atom at the Fermi level.", "The resistivity times λ is 23.5 × 10⁻¹⁶ Ω m² in the ab plane and 32.9 along c, with a harmonic mean of 26.0."]}, "run_times": {"this_property": ["r²SCAN single point with band energies, 2 runs (7 atoms, 338 k-points): 16 s (bands at 58 k-points) and 23 s (bands at 144 k-points) on 4 vCPUs (AMD EPYC).", "r²SCAN single point with band energies (7 atoms, 338 k-points, bands at 320 k-points): 13 s on 16 vCPUs (AMD EPYC).", "BoltzTraP2, band interpolation and Boltzmann transport, 2 runs (7 atoms, 5 bands): 7 s (58 irreducible k-points) and 8 s (144 irreducible k-points) on 4 vCPUs (AMD EPYC).", "Together these used 7.1 vCPU-minutes."]}}